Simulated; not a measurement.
{"formula": "Cs3Fe2S4", "space_group": "Pnma", "property": "altermagnetism and spin splitting", "method": {"name": "r²SCAN+rVV10", "program": "dft", "known_error": "Its classing of a given order agreed with a second analysis for all 137 antiferromagnets in our tests, so it is as sure as the calculated order and structure."}, "notes": ["The remaining notes are on the crystal's structure and ground state.", "Without a U, the gap in r²SCAN+rVV10 of a compound with moments on an open d shell can be several times too narrow.", "r²SCAN+rVV10 can choose the wrong magnetic order, or give one to a crystal that really has none."], "structure": {"cell": {"a": 7.499, "b": 10.987, "c": 12.93}, "sites": [["Cs", "4c", 0.0113, 0.25, 0.0561], ["Cs", "8d", 0.1045, 0.0294, 0.7868], ["Fe", "8d", 0.0097, 0.6285, 0.5074], ["S", "4c", 0.0431, 0.25, 0.3498], ["S", "4c", 0.3981, 0.25, 0.8719], ["S", "8d", 0.2299, 0.0133, 0.5363]], "relaxed_in": "r²SCAN+rVV10", "starting_structure": "a calculated one from the Materials Project"}, "values": {"is_altermagnet": false, "largest_spin_moment_within_a_sphere_μB": 3.36, "best_other_order_less_best_altermagnet_meV_per_magnetic_atom": -3.0}, "ground_state": {"method": "r²SCAN+rVV10", "program": "dft", "energy_above_hull_meV_per_atom": 0, "magnetic_order": "antiferromagnetic"}, "notes_on_the_results": {"notes": ["In the calculated order, spins are parallel out to 2.67 Å, and opposed in all of the Fe–Fe pairs at 2.83 Å. The real crystal's pattern can be another.", "It isn't an altermagnet, since an inversion takes one spin's atoms to the other's, which makes the two spins' bands the same at every k-point. Of the orders that were searched, the best altermagnet lies 3 meV per Fe higher. The two oppose about the same shares of the near pairs of spins, so a list of orders by those shares may show them as one."]}}